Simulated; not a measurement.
{"formula": "LaSn2Te4", "space_group": "Cmcm", "property": "Mössbauer parameters", "of": {"nucleus": "119Sn"}, "method": {"name": "r²SCAN+rVV10", "program": "dft", "known_error": "In our tests its isomer shifts missed 27 measured ones by 0.12 mm/s on average, and its splittings were typically a quarter off, and too large for tin(II)."}, "notes": ["The parameters are for atoms at rest. Velocities are for the γ ray of 23.87 keV. The splitting has the sign of eQVzz, for the excited level's tabulated quadrupole moment Q of −132 mb (Stone, IAEA, INDC(NDS)-0833, 2021).", "The isomer shift is against CaSnO₃ or SnO₂, from the density at the nucleus by a straight line that is fitted to the measured shifts of 27 sites. How well it ranks similar crystals hasn't been tested.", "Spin–orbit coupling is left out, which can move the gradients at and beside Sn and Te. In our tests it moved some heavy elements' by next to nothing, and Bi's in Bi₂Se₃ by over half."], "values": {"sites": {"Sn": {"isomer_shift_mm_per_s": 3.18, "quadrupole_splitting_mm_per_s": 0.69, "Vzz_1e21_V_per_m2": -8.25, "asymmetry": 0.2, "Vzz_axis": "towards a neighbouring Te"}}}, "structure": {"cell": {"a": 4.38, "b": 14.453, "c": 14.675}, "sites": [["La", "4c", 0, 0.1044, 0.25], ["Sn", "8f", 0, 0.3649, 0.0603], ["Te", "4a", 0, 0, 0], ["Te", "4c", 0, 0.4446, 0.25], ["Te", "8f", 0, 0.2777, 0.6265]], "relaxed_in": "r²SCAN+rVV10", "starting_structure": "a calculated one from the Alexandria database"}, "ground_state": {"method": "r²SCAN+rVV10", "program": "dft", "energy_above_hull_meV_per_atom": 93, "magnetic_order": "none"}, "notes_on_the_results": {"notes": ["By Löwdin's projections, Sn's valence shell holds 1.77 s and 2.01 p electrons, of which the p orbital along the axis of Vzz holds 0.72 electrons, and the two across it 0.65 each on average. These counts move charge from anions to cations, so they compare only between sites with like neighbours, and to about 0.03 electron. In our tests an imbalance of under 0.2 electron followed the gradient poorly. In a few test crystals an s electron was worth about +3.6 mm/s of shift, and a p electron −0.4."]}, "run_times": {"this_property": ["r²SCAN+rVV10 single point with electric field gradients, 2 runs (14 atoms): 21 s (192 k-points) and 43 s (450 k-points) on 16 vCPUs (Intel Xeon).", "r²SCAN+rVV10 single point (14 atoms, 192 k-points): 49 s on 16 vCPUs (Intel Xeon).", "Together these used 30 vCPU-minutes."]}}